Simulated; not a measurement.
{"material": "amorphous Mg₀.₆P₀.₄O₁.₆ on monolayer WS₂", "family": "amorphous insulators on monolayer channels", "design": {"channel": "WS2", "host": "Mg", "guest": "P", "share": 0.4, "nitrogen": 0}, "what": "one periodic stack of amorphous Mg₀.₆P₀.₄O₁.₆ and monolayer WS₂, with two interfaces", "formula": "Mg30W12H8O84P20S24", "method": "A stack is periodic, with one perfect trigonal prismatic sheet of 12 formula units between the two faces of a film of the insulator. The film was melted and quenched alone by the learned potential PET-MAD, with every mass set to 25 u, and four hydrogens on each face, which extra anions balance (two H₂O in an oxide). Restraints kept it within 21 Å, the anions apart, and each hydrogen on an anion near its face. That potential, with D3's dispersion, laid the sheet on the film and set the stack's height. Then r²SCAN+rVV10 relaxed its atoms for up to about eight steps at Γ, and r²SCAN at one other k-point lined up the sheet and the film's middle by the potentials at their atoms. The insulator's edges are medians over 6 cells of the glass alone, which PET-MAD quenched and r²SCAN relaxed. They are from PBE0 with 1/ε∞ of exact exchange, in one snapshot of PET-MAD's zero-point and 300 K vibrations. The sheet is cut from the 2H crystal, as r²SCAN+rVV10 relaxes that. Its edges are the free sheet's in HSE06, each moved as spin–orbit coupling moves r²SCAN's. The code is our DFT code, but for the crystal, the spin–orbit shifts and the glass's ε∞, which are VASP's.", "check_against_measurements": {"summary": "This method failed its check, against 20 barriers for holes by photoemission on MoS₂ and WS₂ of one or more layers. A change of insulator was 1.31 eV off (root mean square), where 0.5 was allowed and predicting no change gives 1.28. The values were 1.0 eV off, and the worst, one each of TiO₂ and ZnO, 2.5 eV. Three changes of channel on silica were 0.95 eV off, against 0.57. Six conduction edges by internal photoemission were from 0.4 eV too low to 1.4 eV too high. These figures are from before hydrogen was tethered to the anions in the melt. The channel's gap, which the barrier for electrons subtracts, is unchecked, as are the density, the permittivity and the bonds.", "properties": {}}, "caveats": ["The barriers rest on the dipoles of the film's faces, which the potential and the assumed amount of hydrogen set, and the standard errors leave that out. The potential feels no long-range field, and nothing keeps a film unpolarised. So a stack's barriers are for the film's middle, between faces whose own can differ by 2 eV. An insulator that is grown on a sheet may meet it quite differently, and its screening of the sheet's gap isn't included.", "A stack has a gap if r²SCAN gives it over 0.3 eV at its one k-point. The others are averaged in, and the mean is unsound if they are the majority.", "By our own rule, a cell is partly crystallised if its cations' strongest Bragg peak is over half a perfect crystal's. Glassy ones have 0.15 to 0.4 of it, and some lie between.", "The hybrid's gaps of these glasses can miss those of real films by about 2 eV either way. Silica's is 9.9 eV against a measured 8.9 (Afanas'ev and Stesmans, 2000).", "The quick quench leaves defects in some films, such as molecules of water, or silicon with under four anions."], "this_stack": {"electron_barrier_ev": 3.045, "hole_barrier_ev": 3.27, "r2scan_gap_at_one_k_point_ev": 2.473}, "mean_of_all_stacks": {"electron_barrier_ev": 3.251, "hole_barrier_ev": 3.06, "percent_with_a_gap": 62.5}, "partly_crystallised": false, "strongest_bragg_peak_of_the_cations": 0.181, "closest_pair_across_without_hydrogen": {"atoms": "S–O", "angstrom": 3.02}, "hydrogens_on_no_anion": 0, "oxygens_with_two_or_more_hydrogens": 2, "quench_ps": 15.0, "structure_from_learned_potential": {"lattice_angstrom": [[10.97, 0.0, 0.0], [-5.485, 9.5, 0.0], [0.0, 0.0, 26.6]], "sites_fractional": [["W", 0.1602, 0.6881, 0.0637], ["S", 0.8277, 0.3557, 0.0056], ["S", 0.828, 0.3554, 0.1228], ["W", 0.3271, 0.0216, 0.0643], ["S", 0.9934, 0.6886, 0.0053], ["S", 0.9946, 0.6885, 0.1228], ["W", 0.1615, 0.1879, 0.0644], ["S", 0.827, 0.8544, 0.0057], ["S", 0.8271, 0.8571, 0.1226], ["W", 0.3271, 0.5221, 0.0649], ["S", 0.9951, 0.1885, 0.0054], ["S", 0.9944, 0.1885, 0.1218], ["W", 0.4933, 0.8559, 0.0644], ["S", 0.1619, 0.5216, 0.0054], ["S", 0.16, 0.5222, 0.1228], ["W", 0.495, 0.3556, 0.0649], ["S", 0.1606, 0.0212, 0.0056], ["S", 0.1607, 0.0216, 0.1231], ["W", 0.6608, 0.6883, 0.0648], ["S", 0.3281, 0.3557, 0.0069], ["S", 0.3274, 0.355, 0.1234], ["W", 0.8267, 0.0219, 0.0638], ["S", 0.4941, 0.6896, 0.0068], ["S", 0.4941, 0.6896, 0.1234], ["W", 0.6607, 0.1888, 0.0642], ["S", 0.3276, 0.8558, 0.0052], ["S", 0.3253, 0.8543, 0.1225], ["W", 0.8279, 0.5223, 0.0644], ["S", 0.4936, 0.1891, 0.0058], ["S", 0.494, 0.1881, 0.1232], ["W", 0.9943, 0.8549, 0.0645], ["S", 0.661, 0.522, 0.0061], ["S", 0.6619, 0.5225, 0.1235], ["W", 0.9944, 0.3558, 0.0638], ["S", 0.66, 0.0218, 0.0055], ["S", 0.6611, 0.0226, 0.1226], ["O", 0.8415, 0.0681, 0.2327], ["O", 0.7732, 0.8723, 0.7428], ["O", 0.2669, 0.2256, 0.8975], ["O", 0.3336, 0.8571, 0.8006], ["O", 0.4705, 0.5303, 0.911], ["O", 0.0002, 0.7333, 0.3864], ["O", 0.7295, 0.8584, 0.3638], ["Mg", 0.2093, 0.2241, 0.639], ["Mg", 0.8295, 0.058, 0.5979], ["O", 0.9468, 0.653, 0.294], ["Mg", 0.9777, 0.2826, 0.464], ["O", 0.3008, 0.9655, 0.5176], ["P", 0.7032, 0.9409, 0.7132], ["P", 0.2685, 0.9497, 0.6384], ["Mg", 0.297, 0.872, 0.2668], ["P", 0.541, 0.4223, 0.6247], ["O", 0.9582, 0.6705, 0.4963], ["O", 0.7549, 0.194, 0.5909], ["O", 0.9429, 0.8243, 0.5845], ["O", 0.4778, 0.3445, 0.7612], ["Mg", 0.4388, 0.1604, 0.3674], ["O", 0.5466, 0.5065, 0.5763], ["Mg", 0.8802, 0.8009, 0.5165], ["O", 0.0186, 0.5917, 0.7359], ["O", 0.9505, 0.5599, 0.8286], ["O", 0.9972, 0.0085, 0.39], ["Mg", 0.4049, 0.1408, 0.5643], ["O", 0.3998, 0.0177, 0.3187], ["P", 0.4533, 0.4674, 0.7627], ["O", 0.0072, 0.331, 0.2252], ["O", 0.5082, 0.768, 0.5448], ["O", 0.7703, 0.3864, 0.5382], ["Mg", 0.766, 0.3796, 0.6281], ["Mg", 0.8313, 0.3069, 0.3459], ["O", 0.5585, 0.2968, 0.6063], ["P", 0.6977, 0.2034, 0.7379], ["O", 0.4671, 0.7756, 0.353], ["O", 0.8317, 0.6439, 0.7732], ["O", 0.425, 0.2848, 0.5039], ["P", 0.973, 0.7876, 0.259], ["P", 0.7212, 0.2254, 0.5382], ["O", 0.6519, 0.3244, 0.357], ["O", 0.7627, 0.9746, 0.661], ["O", 0.05, 0.2985, 0.7266], ["O", 0.4733, 0.3621, 0.3963], ["O", 0.1222, 0.8541, 0.2412], ["P", 0.0831, 0.3592, 0.592], ["Mg", 0.6214, 0.4402, 0.5136], ["O", 0.9178, 0.5877, 0.6075], ["O", 0.7774, 0.9282, 0.5405], ["Mg", 0.1537, 0.0863, 0.844], ["O", 0.1154, 0.2082, 0.453], ["P", 0.9764, 0.6451, 0.7812], ["O", 0.2034, 0.9173, 0.8715], ["O", 0.032, 0.4284, 0.6303], ["O", 0.3224, 0.6984, 0.2467], ["O", 0.1942, 0.1819, 0.7126], ["O", 0.4854, 0.0553, 0.4169], ["O", 0.302, 0.4295, 0.7448], ["P", 0.0336, 0.6588, 0.3431], ["O", 0.0848, 0.806, 0.7885], ["O", 0.244, 0.4266, 0.5916], ["P", 0.0987, 0.0648, 0.4342], ["Mg", 0.8713, 0.0711, 0.3611], ["Mg", 0.7908, 0.8709, 0.2421], ["P", 0.6116, 0.852, 0.33], ["P", 0.1607, 0.2727, 0.7482], ["P", 0.8925, 0.2081, 0.259], ["P", 0.9676, 0.7407, 0.6237], ["O", 0.2508, 0.0719, 0.618], ["O", 0.7921, 0.1879, 0.4969], ["Mg", 0.3626, 0.1546, 0.7324], ["Mg", 0.3812, 0.8569, 0.5461], ["O", 0.3922, 0.952, 0.6117], ["O", 0.7764, 0.2468, 0.27], ["P", 0.6362, 0.4358, 0.389], ["Mg", 0.3309, 0.333, 0.4514], ["O", 0.1434, 0.2257, 0.8017], ["O", 0.9662, 0.5065, 0.3609], ["O", 0.9571, 0.9447, 0.8524], ["Mg", 0.3712, 0.8719, 0.3775], ["O", 0.7464, 0.0884, 0.7425], ["O", 0.063, 0.4954, 0.4567], ["O", 0.7059, 0.4467, 0.4418], ["O", 0.0327, 0.2025, 0.6065], ["Mg", 0.4036, 0.5572, 0.5502], ["O", 0.663, 0.7096, 0.8542], ["Mg", 0.7451, 0.6672, 0.7078], ["Mg", 0.9966, 0.4268, 0.7026], ["O", 0.252, 0.1041, 0.4204], ["Mg", 0.6662, 0.0776, 0.438], ["Mg", 0.411, 0.1131, 0.4704], ["O", 0.5613, 0.5995, 0.7388], ["O", 0.4671, 0.9844, 0.2249], ["P", 0.2347, 0.9072, 0.8175], ["O", 0.6206, 0.8949, 0.4656], ["O", 0.286, 0.9597, 0.6952], ["O", 0.6129, 0.7922, 0.2776], ["O", 0.5446, 0.8561, 0.7147], ["O", 0.2101, 0.658, 0.5276], ["O", 0.6659, 0.0133, 0.326], ["Mg", 0.1426, 0.8312, 0.4813], ["O", 0.2733, 0.0512, 0.7938], ["Mg", 0.8557, 0.7859, 0.3638], ["O", 0.5397, 0.1246, 0.7267], ["Mg", 0.578, 0.0891, 0.2805], ["O", 0.8606, 0.74, 0.2189], ["O", 0.4405, 0.4996, 0.821], ["O", 0.3063, 0.5301, 0.4763], ["P", 0.6439, 0.8251, 0.5106], ["Mg", 0.9883, 0.544, 0.5436], ["Mg", 0.9183, 0.5576, 0.4354], ["O", 0.0439, 0.9501, 0.475], ["O", 0.7841, 0.3057, 0.6952], ["O", 0.9251, 0.7588, 0.6751], ["O", 0.6217, 0.4599, 0.8647], ["Mg", 0.8155, 0.817, 0.8069], ["O", 0.1883, 0.7363, 0.3311], ["O", 0.9365, 0.8746, 0.2957], ["P", 0.2169, 0.6044, 0.4732], ["O", 0.6712, 0.5076, 0.6575], ["O", 0.7317, 0.2794, 0.7874], ["O", 0.1377, 0.8025, 0.6246], ["O", 0.2639, 0.7362, 0.4403], ["O", 0.6702, 0.7015, 0.4975], ["Mg", 0.7467, 0.4387, 0.8205], ["P", 0.5623, 0.5566, 0.8621], ["O", 0.0262, 0.3695, 0.5408], ["O", 0.9622, 0.2207, 0.31], ["O", 0.7056, 0.5804, 0.3662], ["O", 0.564, 0.1381, 0.5259], ["Mg", 0.4155, 0.9131, 0.7342], ["O", 0.8471, 0.2018, 0.4036], ["O", 0.4044, 0.3656, 0.6528], ["H", 0.4187, 0.7208, 0.2543], ["H", 0.497, 0.9549, 0.196], ["H", 0.2632, 0.6115, 0.2641], ["H", 0.0184, 0.2968, 0.1928], ["H", 0.9517, 0.8909, 0.8818], ["H", 0.3209, 0.2117, 0.9231], ["H", 0.4665, 0.6124, 0.9224], ["H", 0.3037, 0.3259, 0.8951]]}, "structure_after_r2scan": {"lattice_angstrom": [[10.97, 0.0, 0.0], [-5.485, 9.5, 0.0], [0.0, 0.0, 26.6]], "sites_fractional": [["W", 0.1446, 0.6983, 0.0609], ["S", 0.8115, 0.3659, 0.0023], ["S", 0.8118, 0.3644, 0.1205], ["W", 0.3107, 0.0311, 0.0615], ["S", 0.9775, 0.6983, 0.0023], ["S", 0.9795, 0.6982, 0.1206], ["W", 0.145, 0.1975, 0.0615], ["S", 0.8112, 0.8639, 0.0025], ["S", 0.8108, 0.8662, 0.1205], ["W", 0.3108, 0.5316, 0.0619], ["S", 0.9786, 0.1981, 0.002], ["S", 0.9781, 0.1979, 0.1192], ["W", 0.4776, 0.8659, 0.0614], ["S", 0.1453, 0.5318, 0.0021], ["S", 0.1441, 0.5319, 0.1203], ["W", 0.4785, 0.3655, 0.0619], ["S", 0.1436, 0.0301, 0.0026], ["S", 0.1447, 0.0312, 0.1209], ["W", 0.6448, 0.698, 0.0619], ["S", 0.3108, 0.3648, 0.0035], ["S", 0.311, 0.3647, 0.1209], ["W", 0.8107, 0.0314, 0.0608], ["S", 0.478, 0.699, 0.0032], ["S", 0.4778, 0.6991, 0.1207], ["W", 0.645, 0.1987, 0.0612], ["S", 0.3113, 0.8655, 0.0021], ["S", 0.3098, 0.8641, 0.1202], ["W", 0.8121, 0.5319, 0.062], ["S", 0.4776, 0.1987, 0.0026], ["S", 0.4782, 0.198, 0.1205], ["W", 0.978, 0.8644, 0.062], ["S", 0.6463, 0.5319, 0.0033], ["S", 0.6453, 0.5318, 0.1212], ["W", 0.9783, 0.3655, 0.0609], ["S", 0.6443, 0.0319, 0.002], ["S", 0.6455, 0.0325, 0.12], ["O", 0.844, 0.0726, 0.231], ["O", 0.7782, 0.8652, 0.7435], ["O", 0.2974, 0.2117, 0.8982], ["O", 0.3358, 0.8459, 0.7987], ["O", 0.4763, 0.5238, 0.9117], ["O", 0.9998, 0.7329, 0.3854], ["O", 0.7324, 0.8616, 0.3634], ["Mg", 0.2093, 0.215, 0.6419], ["Mg", 0.8375, 0.059, 0.5983], ["O", 0.9478, 0.6551, 0.2929], ["Mg", 0.9816, 0.2828, 0.4648], ["O", 0.3026, 0.9648, 0.5193], ["P", 0.7115, 0.9365, 0.7135], ["P", 0.2709, 0.9436, 0.6394], ["Mg", 0.2979, 0.8759, 0.2666], ["P", 0.5423, 0.4174, 0.6252], ["O", 0.9546, 0.6661, 0.4968], ["O", 0.7597, 0.1929, 0.592], ["O", 0.9462, 0.8167, 0.5852], ["O", 0.4833, 0.3377, 0.7613], ["Mg", 0.4407, 0.1597, 0.3682], ["O", 0.5515, 0.5023, 0.5766], ["Mg", 0.8802, 0.7982, 0.5176], ["O", 0.0228, 0.5852, 0.7368], ["O", 0.9565, 0.5539, 0.8292], ["O", 0.9983, 0.0072, 0.3916], ["Mg", 0.4078, 0.1379, 0.5654], ["O", 0.4007, 0.0177, 0.3194], ["P", 0.4588, 0.4606, 0.7636], ["O", 0.0082, 0.3362, 0.2253], ["O", 0.5116, 0.7688, 0.5454], ["O", 0.7697, 0.3809, 0.5378], ["Mg", 0.7667, 0.3735, 0.6302], ["Mg", 0.8346, 0.3068, 0.3461], ["O", 0.5593, 0.2907, 0.6079], ["P", 0.7014, 0.1952, 0.7396], ["O", 0.4698, 0.7776, 0.3539], ["O", 0.8361, 0.638, 0.7741], ["O", 0.4317, 0.2827, 0.5038], ["P", 0.9745, 0.7916, 0.2589], ["P", 0.7236, 0.2208, 0.539], ["O", 0.6547, 0.3234, 0.3564], ["O", 0.7769, 0.9763, 0.6623], ["O", 0.0528, 0.29, 0.7317], ["O", 0.4757, 0.3597, 0.3959], ["O", 0.1237, 0.8596, 0.2411], ["P", 0.0916, 0.3614, 0.5929], ["Mg", 0.6273, 0.4399, 0.5129], ["O", 0.9208, 0.5801, 0.6086], ["O", 0.7811, 0.9246, 0.5415], ["Mg", 0.1622, 0.0773, 0.8469], ["O", 0.1175, 0.2056, 0.455], ["P", 0.9802, 0.6388, 0.7818], ["O", 0.2125, 0.9069, 0.8718], ["O", 0.0412, 0.4242, 0.6336], ["O", 0.3316, 0.7067, 0.2498], ["O", 0.1976, 0.1747, 0.7152], ["O", 0.4888, 0.0547, 0.4174], ["O", 0.3065, 0.4224, 0.7469], ["P", 0.0341, 0.6597, 0.3421], ["O", 0.0875, 0.8, 0.7894], ["O", 0.2519, 0.4327, 0.5903], ["P", 0.0997, 0.0619, 0.4359], ["Mg", 0.8765, 0.0732, 0.3613], ["Mg", 0.7931, 0.8765, 0.2425], ["P", 0.6135, 0.8562, 0.3305], ["P", 0.1661, 0.2655, 0.7517], ["P", 0.8939, 0.211, 0.2584], ["P", 0.971, 0.7333, 0.6245], ["O", 0.252, 0.0654, 0.6196], ["O", 0.7959, 0.1838, 0.498], ["Mg", 0.3674, 0.1466, 0.7337], ["Mg", 0.3869, 0.8582, 0.5468], ["O", 0.3957, 0.9478, 0.613], ["O", 0.7777, 0.2485, 0.2699], ["P", 0.6385, 0.4346, 0.3881], ["Mg", 0.334, 0.3251, 0.4511], ["O", 0.1542, 0.2195, 0.8051], ["O", 0.9683, 0.5074, 0.3596], ["O", 0.9618, 0.9438, 0.8538], ["Mg", 0.3706, 0.8712, 0.3777], ["O", 0.75, 0.0803, 0.7444], ["O", 0.0641, 0.4952, 0.4574], ["O", 0.7093, 0.4467, 0.4407], ["O", 0.0426, 0.2032, 0.6058], ["Mg", 0.4121, 0.558, 0.5496], ["O", 0.672, 0.7015, 0.8554], ["Mg", 0.7484, 0.6613, 0.7085], ["Mg", 0.0017, 0.4181, 0.705], ["O", 0.2533, 0.1019, 0.4217], ["Mg", 0.6699, 0.0767, 0.438], ["Mg", 0.4138, 0.1086, 0.4715], ["O", 0.5646, 0.5933, 0.7395], ["O", 0.4672, 0.9925, 0.2244], ["P", 0.2401, 0.898, 0.8173], ["O", 0.6258, 0.8951, 0.4662], ["O", 0.2884, 0.9527, 0.6962], ["O", 0.6151, 0.799, 0.2776], ["O", 0.5528, 0.8511, 0.7127], ["O", 0.2092, 0.6632, 0.527], ["O", 0.6668, 0.0175, 0.3271], ["Mg", 0.1427, 0.8265, 0.4853], ["O", 0.2794, 0.0432, 0.7949], ["Mg", 0.8553, 0.7852, 0.3641], ["O", 0.5437, 0.1165, 0.7278], ["Mg", 0.5789, 0.093, 0.281], ["O", 0.8625, 0.7464, 0.2187], ["O", 0.4493, 0.4926, 0.8221], ["O", 0.3093, 0.5351, 0.4772], ["P", 0.6468, 0.8243, 0.5112], ["Mg", 0.9869, 0.5387, 0.5429], ["Mg", 0.9217, 0.559, 0.4348], ["O", 0.0452, 0.947, 0.4765], ["O", 0.7883, 0.2985, 0.6971], ["O", 0.9293, 0.7521, 0.6761], ["O", 0.6272, 0.4507, 0.8673], ["Mg", 0.8238, 0.8114, 0.8078], ["O", 0.1889, 0.7373, 0.3303], ["O", 0.9377, 0.8771, 0.2963], ["P", 0.2182, 0.6063, 0.4734], ["O", 0.6722, 0.5018, 0.6584], ["O", 0.7345, 0.2694, 0.7894], ["O", 0.1412, 0.796, 0.6252], ["O", 0.2633, 0.7362, 0.4396], ["O", 0.6692, 0.6981, 0.4982], ["Mg", 0.7534, 0.4292, 0.8235], ["P", 0.5696, 0.549, 0.8633], ["O", 0.0287, 0.3712, 0.5427], ["O", 0.9628, 0.2207, 0.3093], ["O", 0.7054, 0.5791, 0.3652], ["O", 0.566, 0.1298, 0.5277], ["Mg", 0.4206, 0.9045, 0.7328], ["O", 0.8521, 0.2033, 0.4041], ["O", 0.4043, 0.3619, 0.6524], ["H", 0.4311, 0.7345, 0.254], ["H", 0.4982, 0.9637, 0.1955], ["H", 0.2829, 0.6294, 0.2729], ["H", 0.021, 0.3033, 0.193], ["H", 0.9381, 0.8992, 0.8863], ["H", 0.3652, 0.1948, 0.9153], ["H", 0.4682, 0.6047, 0.9216], ["H", 0.3297, 0.3113, 0.9014]]}, "definitions": "The barrier for holes is the channel's valence edge less the insulator's, and that for electrons is the insulator's conduction edge less the channel's. By our own rule, the glass's valence edge passes over one filled level for every 20 anions, which in oxides usually puts it 0.2 to 0.7 eV under the highest, and with nitrogen can put it further. Its conduction edge passes over up to as many empty levels that are spread over fewer than ten atoms.", "run_times": ["r²SCAN and HSE06 on the channel in our DFT code, 2 runs (3 to 12 atoms): 22 to 28 s each on 16 vCPUs (AMD EPYC, Intel Xeon).", "melt, quench and vibrations of the glass with PET-MAD, 6 runs (117 atoms): 2,552 to 2,746 s each on 4 vCPUs (AMD EPYC).", "r²SCAN relaxation of the glass in our DFT code, 6 runs (117 atoms): 123 to 1,277 s each on 16 vCPUs (AMD EPYC, Intel Xeon).", "levels of the glass in our DFT code, once with HSE06 and twice with dielectric-dependent PBE0, 6 runs (117 atoms): 252 to 378 s each on 16 vCPUs (AMD EPYC, Intel Xeon).", "melt and quench of the film with PET-MAD, 16 runs (142 atoms): 2,325 to 3,486 s each on 4 vCPUs (AMD EPYC).", "relaxation of the sheet on the film with PET-MAD and D3, 16 runs (178 atoms): 477 to 823 s each on 4 vCPUs (AMD EPYC, Intel Xeon).", "r²SCAN+rVV10 relaxation of the stack in our DFT code, 16 runs (178 atoms): 69 to 253 s each on 16 vCPUs (AMD EPYC, Intel Xeon)."]}